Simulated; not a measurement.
{"formula": "GeIrTe", "space_group": "P2_1/c", "property": "lattice thermal conductivity", "of": {"temperature_K": 600}, "method": {"name": "the phonons' Boltzmann equation with three-phonon, four-phonon and isotope scattering, and wave-like tunnelling between branches, on forces from r²SCAN", "program": "The DFT code, phono3py 4.13 and FourPhonon 1.3, with our own scripts for the force constants", "known_error": "In our test of r²SCAN near 300 K on 44 crystals that are bonded in three dimensions, it lay typically 13% above single crystals' measured values and 50% above polycrystals', and one in ten was off by a factor of 2."}, "notes": ["The crystal is taken as perfectly ordered, and any mixing of its elements on one kind of site, as in a solid solution, would usually lower the conductivity, and greatly if their masses differ widely.", "The conductivity is a mean over directions, for the perfect lattice as it is at 0 K, whether or not that survives to this temperature.", "The force constants were fitted to the forces in 118 randomly displaced supercells, with Born charges found by perturbation theory with r²SCAN.", "The strongest bonds set the cubic forces' share, which says little of a loosely held atom.", "The carriers' medians are weighted by the heat that each mode carries, and that of the free path needn't be the product of the other two. These medians follow whichever modes still carry the heat, so more scattering can raise them.", "Branches are counted from the lowest at each wavevector.", "The phonons' mesh has 729 wavevectors, and a listed mode's share of the heat is that of all its equivalent wavevectors together. The modes nearest Γ also stand for the longer waves that the mesh misses, so their shares, and those of the lowest frequencies, depend on the mesh.", "Tunnelling between branches is in the conductivity, and is left out of the shares of the heat and of the medians.", "The grains' walls are taken to scatter every phonon. The values by axis within one grain include tunnelling.", "Wavevectors q are in the reciprocal axes of the conventional cell.", "The values leave out spin–orbit coupling."], "caution": "The crystal's structure or ground state is in some doubt; see the notes after the results.", "structure": {"cell": {"a": 6.438, "b": 6.381, "c": 6.502, "beta": 114.48}, "sites": [["Ge", "4e", 0.1467, 0.1492, 0.3328], ["Ir", "4e", 0.2194, 0.0087, 0.7076], ["Te", "4e", 0.3404, 0.6218, 0.6352]], "relaxed_in": "r²SCAN", "starting_structure": "a calculated one from the Alexandria database"}, "values": {"conductivity_W_per_m_K": 9.1, "conductivity_by_axis_W_per_m_K": {"a": 8.5, "b": 9.8, "c": 9.4}, "principal_conductivities_W_per_m_K": [8.2, 9.4, 9.8], "isotopically_pure_conductivity_W_per_m_K": 9.3, "conductivity_in_100_nm_grains_W_per_m_K": 5.8, "conductivity_by_axis_within_one_100_nm_grain_W_per_m_K": {"a": 5.3, "b": 6.3, "c": 5.9}, "frequency_below_which_heat_is_carried_in_100_nm_grains_cm-1": {"50%": 78, "90%": 140}, "percent_of_heat_by_the_lowest_three_branches_in_100_nm_grains": 61, "lattice_thermal_diffusivity_mm2_per_s": 4.6, "isochoric_heat_capacity_MJ_per_m3_K": 2.01, "heat_carriers": {"median_free_path_nm": 46, "median_speed_km_per_s": 2.5, "median_lifetime_ps": 17, "percent_of_heat_capacity_that_carries_half_the_heat": 2.0}, "frequency_below_which_heat_is_carried_cm-1": {"50%": 63, "90%": 128}, "percent_of_heat_by_frequency_cm-1": {"0 to 20": 6, "20 to 40": 19, "40 to 60": 21, "60 to 80": 20, "80 to 100": 12, "100 to 120": 9, "120 to 140": 6, "140 to 160": 4, "over 160": 3}, "percent_of_heat_by_branch": {"1": 30, "2": 21, "3": 22, "4": 4, "5": 4, "6": 3, "7 to 36": 17}, "modes_that_carry_the_most_heat": [{"branch": 3, "at": "q = (1/9, 0, −1/9)", "equivalent_wavevectors": 2, "frequency_cm-1": 31, "speed_km_per_s": 4.5, "lifetime_ps": 93, "percent_of_heat": 1.9}, {"branch": 1, "at": "q = (1/9, 0, 0)", "equivalent_wavevectors": 2, "frequency_cm-1": 15, "speed_km_per_s": 2.4, "lifetime_ps": 270, "percent_of_heat": 1.5}, {"branch": 3, "at": "q = (0, 1/9, 1/9)", "equivalent_wavevectors": 4, "frequency_cm-1": 41, "speed_km_per_s": 4.8, "lifetime_ps": 40, "percent_of_heat": 1.5}, {"branch": 1, "at": "q = (0, 1/9, 0)", "equivalent_wavevectors": 2, "frequency_cm-1": 15, "speed_km_per_s": 2.5, "lifetime_ps": 250, "percent_of_heat": 1.5}, {"branch": 3, "at": "q = (0, 0, 1/9)", "equivalent_wavevectors": 2, "frequency_cm-1": 30, "speed_km_per_s": 4.8, "lifetime_ps": 66, "percent_of_heat": 1.4}, {"branch": 3, "at": "q = (0, 1/9, 0)", "equivalent_wavevectors": 2, "frequency_cm-1": 31, "speed_km_per_s": 5.2, "lifetime_ps": 50, "percent_of_heat": 1.2}, {"branch": 1, "at": "q = (0, 0, 1/9)", "equivalent_wavevectors": 2, "frequency_cm-1": 16, "speed_km_per_s": 2.7, "lifetime_ps": 180, "percent_of_heat": 1.2}, {"branch": 3, "at": "q = (1/9, 1/9, 0)", "equivalent_wavevectors": 4, "frequency_cm-1": 40, "speed_km_per_s": 4.6, "lifetime_ps": 35, "percent_of_heat": 1.2}], "heat_capacity_weighted_anharmonic_linewidth_percent_of_frequency": 0.68, "cubic_forces_at_classical_thermal_displacements_percent_of_harmonic": 19, "four_phonon_percent_of_heat_carrying_phonons_scattering": 6, "tunnelling_percent_of_conductivity": 2}, "ground_state": {"method": "r²SCAN", "program": "dft", "energy_above_hull_meV_per_atom": 0, "magnetic_order": "none"}, "notes_on_the_results": {"notes": ["The direction of the lowest principal value lies 5° from the normal to b and c.", "The conductivity would be 7% higher without four-phonon scattering, and 1% lower in the relaxation-time approximation.", "Our own correction for the longest sound waves, which phono3py's mesh samples poorly, gives 9% of the conductivity.", "By the fitted force constants, the lowest optical mode at Γ is 86 cm⁻¹, with 44% of its kinetic energy on Te, 36% on Ir and 20% on Ge; and the lowest mode of the waves that double the cell, at q = (1/2, 0, 0), is 56 cm⁻¹, moving the atoms mostly along c, with 50% of its kinetic energy on Ir, 29% on Te and 22% on Ge. A mode can be low because its atoms are heavy, so these shares needn't show which atom is held most loosely.", "A separate calculation of its harmonic spectrum, by frozen waves, found no imaginary mode at its own wavevectors.", "The remaining notes are on the crystal's structure and ground state.", "Learned potentials relaxed some other structures of this formula and put them higher, and DFT didn't calculate them, so one may still be lower.", "Without spin–orbit coupling, a narrow gap in r²SCAN of a compound of Sb, Te, Hg or Tl can be too wide as well as too narrow."]}, "run_times": {"this_property": ["Drawing of randomly displaced supercells: 2 s on 4 vCPUs (AMD EPYC).", "r²SCAN single point, 102 runs: from 7 s (48 atoms, 6 k-points) to 54 s (60 atoms, 2×2×2 k-mesh) on 16 vCPUs, summing to 31 min.", "r²SCAN single point, 20 runs (36 atoms): from 37 s (2×2×2 k-mesh) to 43 s (9 k-points) on 4 vCPUs (Intel Xeon), summing to 13 min.", "r²SCAN DFPT permittivity and Born charges with their ground state (12 atoms, 96 k-points, 490-point k-mesh for the density and further k-points of its own for the field's response): 2.9 min on 16 vCPUs (AMD EPYC).", "phono3py and FourPhonon, phonon Boltzmann transport with three-phonon scattering and randomly sampled four-phonon processes, after a fit of force constants to given forces (12 atoms, 729 three-phonon q-points): 6.7 min on 16 vCPUs (AMD EPYC).", "Together these used 12 vCPU-hours."]}}